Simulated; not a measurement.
{"formula": "Ba4SnTe5", "space_group": "I4", "property": "orbital make-up of the electronic states", "method": {"name": "r²SCAN+rVV10, with Löwdin's projections of the states", "program": "our DFT code", "known_error": "In our tests on 61 crystals, our DFT code and VASP agreed within 0.05 eV on a centre and 1 point on a share nine times in ten, but another choice of orbitals often changes a share by 10 to 60% of itself, and typically moves a centre by 0.1 eV, or by 0.3 for an early metal's d and 0.7 for a metal's p."}, "notes": ["Our DFT code projects the states on free atoms' orbitals, made orthogonal by Löwdin's method, and our own script averages over energy, so counts and shares are approximate.", "A shell's centre is the mean energy of the middle 80% of its filled states, over all its element's atoms, and its marks are the means around their 10% and 90% points. Its count includes its share of the bonds, so a formally empty shell has one too.", "Energies are from the valence-band top, and states are counted down to −17 eV. A shell may have gaps between its marks, so its centre is a mean and needn't be a level. Weight in a distant band can pull a mark far out, and the centre too.", "The shares of the highest filled and the lowest empty state are means over any states that are degenerate with them. Those within 0.3 eV can differ, since a flatter band nearby can outweigh that state.", "The rest of the states lies in shells that aren't named, such as most elements' outer s, or in no orbital, as between the atoms. Most metals' empty p shells aren't projected on, so their neighbours' counts and shares take in part of that weight.", "The empty d shell of Ba is projected on for the shares, and not for the counts.", "The d shell of Ba is wide enough to take in part of the neighbours' states, so its weight in the filled states can be too high.", "These states are calculated without spin–orbit coupling, which would split Ba 5p, Sn 5p and Te 5p.", "The remaining notes are on the crystal's structure and ground state.", "The gap in r²SCAN+rVV10 is typically 20 to 30% too narrow, by our tests.", "With spin–orbit coupling a gap in r²SCAN+rVV10 is usually too narrow, so it needn't be nearer the real one than the gap without."], "structure": {"cell": {"a": 10.909, "c": 6.965}, "sites": [["Ba", "8c", 0.098, 0.2999, 0], ["Sn", "2a", 0, 0, 0.471], ["Te", "2a", 0, 0, 0.0463], ["Te", "8c", 0.0964, 0.2888, 0.4989]], "relaxed_in": "r²SCAN+rVV10", "starting_structure": "a calculated one from the Alexandria database"}, "values": {"filled_shells": {"Ba 5p": {"electrons_per_atom": 6.0, "centre_eV": -12.68, "lower_mark_eV": -12.9, "upper_mark_eV": -12.2}, "Sn 5s": {"electrons_per_atom": 1.9, "centre_eV": -5.26, "lower_mark_eV": -7.8, "upper_mark_eV": -0.2}, "Sn 5p": {"electrons_per_atom": 1.9, "centre_eV": null, "lower_mark_eV": null, "upper_mark_eV": -1.1}, "Te 5s": {"electrons_per_atom": 1.8, "centre_eV": -9.6, "lower_mark_eV": -10.7, "upper_mark_eV": -9.1}, "Te 5p": {"electrons_per_atom": 5.2, "centre_eV": -1.17, "lower_mark_eV": -2.4, "upper_mark_eV": -0.4}}, "shares_within_0.3_eV_of_the_valence_band_top_percent": {"Te 5p": 63, "Sn 5s": 16, "Ba 5d": 14, "Sn 5p": 3, "the rest": 2}, "shares_within_0.3_eV_of_the_conduction_band_bottom_percent": {"Ba 5d": 92, "Te 5p": 2, "Sn 5p": 1, "the rest": 5}, "shares_of_the_highest_filled_state_percent": {"Te 5p": 76, "Sn 5s": 12, "Ba 5d": 7, "Sn 5p": 2, "the rest": 2}, "shares_of_the_lowest_empty_state_percent": {"Ba 5d": 95, "Te 5p": 1, "the rest": 4}}, "ground_state": {"method": "r²SCAN+rVV10", "program": "our DFT code", "energy_above_hull_meV_per_atom": 34, "magnetic_order": "none"}, "notes_on_the_results": {"notes": ["Part of Sn 5p lies far down, among the s bands, which pull its lower mark down to −8.0 eV, and can pull its centre too, which comes out at −2.45 eV, so neither is given as a value.", "The highest energy at which Ba 5p holds most of the states is −12.55 eV, and the next band begins 2.20 eV above that."]}, "run_times": {"this_property": ["Our DFT code, r²SCAN+rVV10 single point with density of states, 2 runs (10 atoms, 5×5×5 k-mesh, 10×10×10 k-mesh for the density of states): 67 to 72 s each on 16 vCPUs (AMD EPYC).", "Of these, the runs added for the analysis of the shells (methods run: r²SCAN+rVV10) used 19 vCPU-minutes.", "Of these, the runs added for the analysis of the band edges (methods run: r²SCAN+rVV10) used 18 vCPU-minutes.", "A calculation may also rest on runs that weren't added for it."]}}